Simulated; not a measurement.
{"formula": "RuRh7", "space_group": "Fm-3m", "property": "relaxed structure and formation energy", "method": {"name": "r²SCAN", "program": "dft", "known_error": "On alloys and other crystals with few anions or none in our tests, it missed measured formation enthalpies by 0.05 eV per atom and volumes by 1.5% on average. Its competing phases and elements may have used any of our builds. Put on one zero, their energies agreed within 0.13 meV per atom in nine of ten, but about one magnetic run in fifty ended in another state."}, "notes": ["A learned potential took the relaxation's first steps, and DFT finished it. No distortion of lower symmetry was looked for, except any that an order of spins or orbitals brings, so the crystal may be unstable against one.", "The hull is built from a list of measured and predicted phases of these elements, in the same method. Most of those were relaxed by a learned potential and then loosely by DFT, which in a few left the potential's cell as it was.", "In our tests the cohesive energies of 22 transition metals missed by 0.4 eV per atom on average, and a compound carries its elements' errors in proportion.", "The states at the Fermi level are averaged over about 0.1 eV.", "A label such as Rh1 counts that element's sites, in the structure's order.", "The formation energy is relative to hcp Ru and fcc Rh.", "Our list of phases has no other structure of this formula, so none was compared."], "values": {"formation_energy_eV_per_atom": 0.02, "energy_above_hull_meV_per_atom": 23, "cohesive_energy_eV_per_atom": 5.53, "band_gap_eV": 0.0, "states_at_fermi_level_per_eV_per_atom": 1.26, "unenhanced_sommerfeld_coefficient_mJ_per_K2_per_mol_of_atoms": 2.97, "density_g_per_cm3": 12.46, "volume_Å3_per_atom": 13.69, "magnetic_order": "none", "dimensions_of_bonding": 3, "is_polar": false, "nearest_neighbours_Å": {"Rh–Rh": 2.68, "Ru–Rh": 2.68}, "neighbours": {"Ru": "12 Rh at 2.68 Å [cuboctahedron]", "Rh1": "12 Rh at 2.68 Å [cuboctahedron]", "Rh2": "2 Ru at 2.68 Å and 10 Rh at 2.68 Å [cuboctahedron]"}, "lowest_mixture_of_other_formulas": [{"formula": "RuRh8", "space_group": "I4/mmm", "share_of_atoms": 0.964, "formation_energy_eV_per_atom": -0.002, "structure_is_from": "Alexandria"}, {"formula": "RuRh", "space_group": "P-3m1", "share_of_atoms": 0.036, "formation_energy_eV_per_atom": -0.008, "structure_is_from": "Alexandria"}], "energy_above_that_mixture_meV_per_atom": 23}, "structure": {"cell": {"a": 7.594}, "sites": [["Ru", "4a", 0, 0, 0], ["Rh", "4b", 0.5, 0.5, 0.5], ["Rh", "24d", 0, 0.25, 0.25]], "relaxed_in": "r²SCAN", "before_relaxation": {"source": "a calculated one from the Alexandria database", "space_group": "Fm-3m", "cell": {"a": 7.676}, "sites": [["Ru", "4a", 0, 0, 0], ["Rh", "4b", 0.5, 0.5, 0.5], ["Rh", "24d", 0, 0.25, 0.25]]}}, "notes_on_the_results": {"notes": ["The relaxed crystal is itself among the listed phases, one from Alexandria.", "No lower state came from starting with parallel or opposed spins. The first, coarse run had moments, which died in the relaxation."]}, "run_times": {"relaxation_and_ground_state": ["The learned potential PET-MAD, first guess at the structure, which DFT may not use (8 atoms): 13 s on 4 vCPUs (AMD EPYC).", "r²SCAN single point, 14 runs: from 3 s (8 atoms, 432 k-points, light settings) to 35 s (16 atoms, 216 k-points, spin-polarised, light settings) on 4 vCPUs, summing to 2.2 min.", "r²SCAN single point, 2 runs (spin-polarised, light settings): 7 s (8 atoms, 7×7×7 k-mesh) and 14 s (16 atoms, 256 k-points) on 16 vCPUs.", "r²SCAN relaxation, 2 runs (8 atoms, 7×7×7 k-mesh, spin-polarised, 4 steps): 14 to 17 s each on 4 vCPUs (Intel Xeon).", "r²SCAN single point with band energies (8 atoms, 432 k-points, bands at 72 k-points): 12 s on 4 vCPUs (Intel Xeon 6975P-C).", "Together these used 18 vCPU-minutes."]}}